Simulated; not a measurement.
{"formula": "YRuP", "space_group": "P-62m", "property": "optical response and colour of a metal", "method": {"name": "r²SCAN", "program": "dft", "known_error": "In our tests on 21 metals, its reflectance near 633 nm missed the measured one by 4 percentage points in the median, but by 19 to 28 in copper, TiN and AuAl₂, and in an earlier test by 38 in VN."}, "notes": ["The spectrum is that of independent particles, without local fields or spin–orbit coupling. The free electrons' damping isn't calculated, but taken as 0.1 eV. The transitions between bands are smeared by 0.1 eV, and their lifetimes, which would smooth peaks and dips, are left out.", "A reflectance is a flat surface's at normal incidence, and the colour is that of its mirror reflection in daylight. They and ε are means over polarisations. The film is free-standing and has that mean ε, and the sunlight is AM1.5G. The sphere is far smaller than the wavelength, and a value for a range is a mean over photon energy. The dip is the lowest clear local minimum from 390 to 750 nm, and its place is only rough.", "The lowest plasmon is taken as the first energy at which ε₁ rises through zero with an ε₂ under 2, or under 5 if that zero is sharp. The strongest peak of energy loss can lie far higher. Over 8 eV ε₁ often grazes zero, so the plasmon can be many eV wide, and another zero could have counted. Its energy hasn't been tested against measurement."], "caution": "Some of these results are doubtful; see the notes after them.", "structure": {"cell": {"a": 6.844, "c": 3.769}, "sites": [["Y", "3f", 0.4078, 0, 0], ["Ru", "3g", 0.7659, 0, 0.5], ["P", "1a", 0, 0, 0], ["P", "2d", "1/3", "2/3", 0.5]], "relaxed_in": "r²SCAN", "starting_structure": "a guess, made by putting other elements into another crystal's structure, and relaxing or resizing it with learned potentials"}, "values": {"unscreened_plasma_energy_of_free_electrons_eV": 3.95, "least_unscreened_plasma_energy_over_polarisations_eV": 1.25, "polarisation_of_plasmon_and_onset": "along c", "lowest_plasmon_eV": 18.23, "interband_onset_eV": 0.42, "reflectance_percent": {"450 nm": 44, "550 nm": 44, "633 nm": 46, "650 nm": 46}, "permittivity_at_633_nm": {"ε1": 9.5, "ε2": 18}, "dip_in_reflectance": {"wavelength_nm": 530, "reflectance_percent": 43}, "interband_ε2": {"0.5 eV": 5.0, "0.75 eV": 8.0, "1 eV": 8.9, "1.25 eV": 11, "1.5 eV": 15, "2 eV": 18, "3 eV": 15, "5 eV": 8.9}, "colour_CIELAB": {"L*": 73, "a*": 2, "b*": 1, "C*": 2}, "sunlight_absorbed_by_an_opaque_piece_percent": 49, "daylight_through_a_10_nm_film_percent": 27, "width_of_hyperbolic_range_eV": 1.12, "absorption_of_a_small_sphere_in_water_um2_per_um3": {"400 to 700 nm": 12, "700 to 1350 nm": 5.6}, "mean_interband_ε2_from_800_to_2500_nm": 9.7}, "ground_state": {"method": "r²SCAN", "program": "dft", "energy_above_hull_meV_per_atom": 66, "magnetic_order": "none"}, "notes_on_the_results": {"notes": ["The free electrons' plasma energy is 3.95 eV (1.2 across c and 6.6 along c). The plasmon is given for light polarised along c, where the crystal conducts best. That polarisation's ε₁ first rises through zero at 1.70 eV, but with an ε₂ of 6.2 that is too damped to count as a plasmon. The lowest zero that is sharp, or has little loss, is the plasmon at 18.23 eV.", "Up to 8 eV, the mean ε₂ of the transitions between bands has local peaks of 18 at 1.8 eV and 17 at 3.4 eV. For light polarised along c, the ε₂ of the transitions between bands first reaches 1 at 0.42 eV. A clear window, in which it stays under 1 just above the plasmon, is looked for only where the plasmon lies under 5 eV.", "At 633 nm, by axis, ε is 12 + 22i across c and 4.9 + 10i along c. Depending on the polarisation, it reflects 50% across c and 37% along c, a contrast of 14 points by the unrounded values.", "Between 0.5 and 5 eV, a small sphere of it in water absorbs with its most prominent peak at 1.64 eV, where its cross-section for each volume is 11 μm² per μm³ and ε is −2.0 + 6.3i for the polarisation that absorbs most. By 5 eV that cross-section has risen further, to 52. The sphere's plasmon needs ε₁ near −3.5 and a small ε₂.", "From 0.3 eV, the lowest energy that is looked at, to 1.42 eV the crystal is hyperbolic: ε₁ is negative for one polarisation and positive for another, and in both larger in size than ε₂. The loss matters least at 0.45 eV, where ε is 25 + 6.2i across c and −188 + 47i along c. Its upper end is set by the negative ε₁, and just beyond it ε is −6.9 + 7.2i along c.", "Its free electrons move almost only along one direction. Such a metal often opens a gap by a Peierls distortion, which needs a larger cell or less symmetry than the relaxation allows."]}, "run_times": {"this_property": ["r²SCAN single point with independent-particle optics (9 atoms, 588 k-points, 126 bands, k·p interpolation between the k-points): 98 s on 4 vCPUs (AMD EPYC)."]}}